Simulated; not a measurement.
{"material": "amorphous SiO₂/largely crystalline HfO₂ with an oxide layer of 50% Ba and 50% Tl, at 10.9×10¹⁴ cations/cm²", "family": "thinner and thicker dipole layers between amorphous silica and largely crystalline hafnia", "design": {"dopant": "Tl", "codopant": "Ba", "share": 50, "cations": 12}, "added_cations_1e14_per_cm2": {"Ba": 5.44, "Tl": 5.44}, "method": "Learned potentials made this structure. NEP89 quenched the two films, and PET-MAD relaxed them, and then, with every mass set to 25 u, melted the middle of the stack at 5000 K, held it at 3200 K for 4.5 ps, cooled it to 1400 K in 9 ps and then to 100 K, and relaxed it. r²SCAN at 500 eV (PAW, Γ point, dipole correction) then relaxed it for up to 12 steps, towards 0.12 eV/Å. Atoms tagged 0 stayed where the potentials put them, and those tagged 2 moved as one body. The undoped stacks' and crystalline oxides' values were calculated beforehand in the DFT code, with the same PAW files. A threshold shift is the vacuum step of a blank, which is the same stack with a layer of HfO₂, less this stack's. The blank's layer has as many cations as this one. What HSE06 adds to the blank is taken from a blank with eight. No cell was tested for whether bonds still join the silica to the hafnia.", "check_against_measurements": "At this dose the method failed its check. With La, Al and Y, mean shifts from the blank were 0.37 V off, where predicting no shift gives 0.29, though the three came out in the measured order. From the stack with no layer, which wasn't the check's zero, they were 0.20 V off. The measured values were interpolated or scaled from other doses, and the other elements and quantities are unchecked at this one. No measured shift was compared for Ba. No measured shift was compared for Tl.", "limits": "There is no silicon channel, gate metal or fixed charge, and the layer was put at the interface by hand. The potentials have no explicit long-range electrostatics. PET-MAD's energies favour large dipoles more than r²SCAN's do, so it probably exaggerates differences between layers. The slab's free faces can set its gap. The melt's height is fixed by an assumed volume for each oxide, which the added thickness mostly repeats.", "note": "This is one small glass. Its step scatters from glass to glass by 0.6 to 1.2 V, depending on the layer, so only the mean of many is a prediction. A state's shares are as the DFT code divides it among the atoms, and another division would give other shares.", "zero_of_the_shifts": "The blank only adds HfO₂ to HfO₂, which should shift nothing, yet its vacuum step lies 0.41 ± 0.05 V from that of the stack with no layer, for an unknown cause. So the zero of these shifts is unsure by about that much, and those from the blank were mostly more negative than the measured ones.", "threshold_shift_of_all_cells_V": {"mean": -1.543, "standard_error": 0.081, "cells": 124, "mean_from_the_stack_with_no_layer": -1.138}, "r2SCAN": {"vacuum_step_hafnia_less_silica_eV": 1.829, "slab_gap_eV": 2.034, "highest_filled_state_shares": {"O": 0.62, "Si": 0.01, "Hf": 0.04, "Tl": 0.33, "Ba": 0.0}, "lowest_empty_state_shares": {"O": 0.37, "Si": 0.03, "Hf": 0.0, "Tl": 0.53, "Ba": 0.06}, "threshold_shift_V": -3.393, "largest_force_left_eV_per_angstrom": 0.059, "dopants": {"Ba": {"effective_coordination_number": 5.14, "oxygen_bond_angstrom": 2.695, "share_of_its_oxygens_on_Si": 0.75, "share_of_its_oxygens_on_Hf": 0.43}, "Tl": {"effective_coordination_number": 4.45, "oxygen_bond_angstrom": 2.693, "share_of_its_oxygens_on_Si": 0.59, "share_of_its_oxygens_on_Hf": 0.52}}, "Si_O_Si_bridges": 40, "oxygens_on_one_Si": 17, "O_O_bonds": 0}, "structure_from_the_learned_potentials": {"cell_angstrom": [10.5, 10.5, 31.0], "elements": "O O O O O O Si O O O O O Si Si O O Si O O Si O O Si Si O O O Si O Si Si O O O O O Si O O O Si O O Si Si Si O Si Si Si Si Si O O Si Si O O O O O Si O O Si O O O O O O O Hf O Hf Hf O Hf Hf Hf O Hf O O O O O O O Hf Hf O Hf Hf O O O O Hf O O O Hf O O O O Hf O O O O O Hf O O O Hf Hf Hf O Hf O O O Hf Hf O O O O O O O O O O Hf Hf O O O Hf O Tl O O Tl Ba O Ba O Tl Tl Tl Ba Ba O O Ba Ba O O O Tl", "tags": "110111010000111101000011111101010110011010100010111110011111100110000001211121212222122121212111212211212112111221112111122221221122122221211122111111111111111111111", "positions_angstrom": [[8.002, 9.602, 12.531], [3.963, 8.868, 14.351], [5.738, 10.232, 6.414], [6.298, 7.959, 13.347], [4.441, 3.57, 12.689], [4.997, 1.784, 10.102], [6.43, 6.566, 7.643], [1.574, 3.293, 18.196], [1.25, 0.537, 7.528], [0.655, 1.933, 5.407], [3.642, 8.702, 6.853], [6.142, 5.999, 9.164], [8.3, 5.272, 13.545], [5.017, 7.192, 10.566], [10.043, 1.41, 9.23], [7.409, 1.044, 14.274], [0.728, 7.141, 8.044], [2.355, 2.063, 9.407], [9.621, 7.134, 5.497], [8.644, 1.46, 8.382], [10.139, 5.967, 7.801], [3.02, 0.403, 5.734], [5.531, 4.562, 12.051], [6.995, 0.344, 12.911], [5.445, 10.357, 12.784], [7.199, 1.38, 11.63], [6.617, 7.605, 10.898], [2.973, 2.683, 18.774], [0.461, 9.756, 5.302], [4.945, 8.818, 13.06], [0.999, 1.764, 8.564], [4.662, 5.703, 11.253], [2.16, 6.698, 7.391], [0.797, 7.313, 9.624], [8.463, 6.826, 13.027], [4.944, 6.432, 6.928], [1.363, 0.512, 5.911], [7.581, 2.39, 9.221], [9.072, 7.919, 10.952], [7.773, 0.113, 8.156], [3.614, 0.999, 9.732], [8.379, 9.39, 5.985], [6.697, 5.047, 13.024], [7.14, 9.61, 7.042], [4.124, 10.233, 6.792], [3.674, 7.267, 7.563], [6.35, 3.788, 10.855], [10.28, 2.947, 6.392], [0.208, 7.93, 11.074], [7.665, 8.021, 12.187], [1.62, 0.158, 11.913], [6.526, 2.22, 10.474], [0.781, 6.835, 12.094], [0.056, 8.493, 7.448], [9.87, 8.713, 5.995], [3.438, 10.253, 18.346], [0.963, 1.62, 11.959], [0.722, 9.461, 11.237], [8.365, 5.149, 15.134], [5.145, 3.97, 15.254], [2.567, 4.3, 14.305], [9.252, 5.818, 6.445], [8.962, 2.128, 6.93], [4.261, 8.183, 11.682], [3.961, 3.462, 14.313], [9.746, 4.379, 5.801], [3.961, 7.389, 9.158], [6.796, 8.162, 7.706], [7.65, 5.815, 6.85], [4.055, 0.388, 8.285], [0.745, 3.134, 7.707], [3.013, 0.154, 10.941], [5.166, 6.629, 24.168], [8.278, 3.857, 21.583], [3.269, 0.852, 21.266], [0.622, 8.178, 17.953], [5.166, 2.745, 25.641], [7.019, 5.446, 21.551], [3.416, 4.041, 25.271], [0.421, 1.473, 17.807], [1.666, 2.746, 25.644], [6.917, 9.292, 25.269], [10.416, 0.263, 23.883], [6.916, 2.792, 23.687], [9.159, 7.43, 18.099], [5.169, 7.998, 25.639], [5.166, 10.438, 25.693], [3.354, 2.753, 20.365], [3.414, 2.791, 23.686], [3.731, 4.528, 21.686], [3.416, 9.292, 25.269], [7.151, 6.276, 19.772], [6.914, 4.042, 25.271], [8.87, 0.35, 20.048], [4.361, 10.392, 19.654], [1.234, 6.265, 18.23], [3.416, 0.264, 23.879], [2.502, 8.958, 18.221], [8.664, 6.628, 24.169], [10.42, 8.042, 23.683], [1.542, 1.594, 22.065], [8.701, 1.378, 21.98], [10.416, 9.289, 25.27], [9.412, 9.368, 21.292], [3.417, 5.514, 23.882], [2.441, 1.061, 18.728], [2.293, 9.644, 21.346], [1.666, 6.628, 24.167], [5.146, 1.242, 22.055], [9.47, 2.288, 16.823], [0.451, 8.218, 16.015], [8.667, 7.997, 25.64], [8.666, 10.438, 25.698], [6.896, 2.311, 21.453], [8.515, 6.75, 21.993], [5.126, 6.167, 22.096], [10.417, 2.789, 23.689], [2.971, 0.183, 15.13], [8.602, 7.714, 20.025], [10.434, 3.098, 21.474], [7.567, 9.303, 19.553], [5.167, 1.378, 24.168], [3.417, 8.041, 23.684], [1.666, 5.187, 25.694], [5.166, 5.188, 25.696], [1.294, 5.832, 20.284], [1.666, 1.378, 24.171], [8.668, 2.747, 25.644], [1.666, 4.268, 21.729], [5.631, 3.862, 21.228], [8.662, 5.188, 25.697], [6.915, 5.514, 23.881], [1.591, 6.859, 22.074], [6.92, 8.042, 23.684], [1.666, 7.996, 25.638], [6.919, 0.266, 23.881], [1.667, 10.437, 25.696], [0.71, 8.671, 21.828], [10.415, 4.042, 25.273], [0.274, 7.678, 20.108], [10.261, 1.908, 19.821], [10.226, 4.674, 20.144], [8.668, 1.379, 24.172], [10.414, 5.514, 23.883], [6.114, 6.214, 15.609], [10.168, 10.161, 18.46], [7.283, 1.576, 19.678], [4.84, 7.236, 19.031], [1.88, 7.239, 14.284], [9.292, 4.319, 12.687], [9.877, 1.787, 14.277], [1.364, 0.818, 16.086], [5.803, 9.072, 21.568], [8.539, 8.686, 15.992], [4.344, 4.244, 8.697], [6.185, 1.902, 16.714], [1.461, 4.143, 12.027], [3.312, 5.514, 20.056], [4.212, 3.05, 17.861], [8.515, 5.485, 10.275], [9.518, 4.832, 17.637], [3.76, 1.856, 14.571], [4.123, 0.033, 16.89], [1.893, 10.211, 13.449], [3.204, 5.153, 16.994]]}, "structure_after_r2SCAN": {"cell_angstrom": [10.5, 10.5, 31.0], "elements": "O O O O O O Si O O O O O Si Si O O Si O O Si O O Si Si O O O Si O Si Si O O O O O Si O O O Si O O Si Si Si O Si Si Si Si Si O O Si Si O O O O O Si O O Si O O O O O O O Hf O Hf Hf O Hf Hf Hf O Hf O O O O O O O Hf Hf O Hf Hf O O O O Hf O O O Hf O O O O Hf O O O O O Hf O O O Hf Hf Hf O Hf O O O Hf Hf O O O O O O O O O O Hf Hf O O O Hf O Tl O O Tl Ba O Ba O Tl Tl Tl Ba Ba O O Ba Ba O O O Tl", "tags": "110111010000111101000011111101010110011010100010111110011111100110000001211121212222122121212111212211212112111221112111122221221122122221211122111111111111111111111", "positions_angstrom": [[7.97, 9.589, 12.477], [3.94, 8.86, 14.31], [5.738, 10.232, 6.414], [6.266, 7.948, 13.298], [4.372, 3.544, 12.589], [4.984, 1.77, 10.085], [6.43, 6.566, 7.643], [1.415, 3.194, 18.008], [1.25, 0.537, 7.528], [0.655, 1.933, 5.407], [3.642, 8.702, 6.853], [6.142, 5.999, 9.164], [8.243, 5.223, 13.446], [4.981, 7.197, 10.566], [10.04, 1.42, 9.222], [7.301, 1.036, 14.202], [0.728, 7.141, 8.044], [2.362, 2.068, 9.382], [9.621, 7.134, 5.497], [8.644, 1.46, 8.382], [10.139, 5.967, 7.801], [3.02, 0.403, 5.734], [5.479, 4.532, 11.994], [6.944, 0.32, 12.842], [5.406, 10.318, 12.654], [7.195, 1.363, 11.569], [6.564, 7.644, 10.844], [2.806, 2.565, 18.577], [0.461, 9.756, 5.302], [4.906, 8.801, 13.027], [0.999, 1.764, 8.564], [4.626, 5.684, 11.192], [2.16, 6.698, 7.391], [0.797, 7.292, 9.613], [8.401, 6.766, 12.9], [4.944, 6.432, 6.928], [1.363, 0.512, 5.911], [7.567, 2.395, 9.181], [9.031, 7.923, 10.883], [7.773, 0.113, 8.156], [3.605, 0.994, 9.726], [8.379, 9.39, 5.985], [6.638, 5.02, 12.955], [7.14, 9.61, 7.042], [4.124, 10.233, 6.792], [3.674, 7.267, 7.563], [6.305, 3.781, 10.785], [10.28, 2.947, 6.392], [0.161, 7.926, 11.043], [7.614, 8.013, 12.142], [1.578, 0.118, 11.838], [6.512, 2.214, 10.435], [0.714, 6.829, 12.065], [0.056, 8.493, 7.448], [9.87, 8.713, 5.995], [3.291, 10.152, 18.16], [0.954, 1.592, 11.876], [0.669, 9.462, 11.115], [8.339, 5.037, 15.012], [5.084, 3.964, 15.138], [2.496, 4.286, 14.192], [9.252, 5.818, 6.445], [8.962, 2.128, 6.93], [4.195, 8.14, 11.677], [3.893, 3.448, 14.226], [9.746, 4.379, 5.801], [3.961, 7.389, 9.158], [6.796, 8.162, 7.706], [7.65, 5.815, 6.85], [4.055, 0.388, 8.285], [0.745, 3.134, 7.707], [2.981, 0.109, 10.878], [4.992, 6.51, 23.906], [8.112, 3.738, 21.348], [3.092, 0.729, 21.085], [0.477, 8.082, 17.736], [4.991, 2.626, 25.379], [6.857, 5.331, 21.294], [3.241, 3.922, 25.009], [0.263, 1.385, 17.621], [1.492, 2.627, 25.381], [6.743, 9.173, 25.006], [10.242, 0.143, 23.62], [6.741, 2.672, 23.424], [9.008, 7.327, 17.842], [4.994, 7.878, 25.377], [4.991, 10.318, 25.431], [3.19, 2.612, 20.161], [3.24, 2.671, 23.424], [3.571, 4.409, 21.449], [3.242, 9.172, 25.006], [7.02, 6.127, 19.496], [6.739, 3.922, 25.009], [8.691, 0.244, 19.812], [4.195, 10.29, 19.474], [1.068, 6.157, 17.969], [3.242, 0.144, 23.617], [2.372, 8.851, 17.964], [8.49, 6.508, 23.907], [10.245, 7.923, 23.42], [1.354, 1.477, 21.81], [8.498, 1.232, 21.717], [10.242, 9.17, 25.008], [9.237, 9.251, 21.028], [3.243, 5.395, 23.62], [2.272, 0.945, 18.502], [2.088, 9.534, 21.066], [1.491, 6.508, 23.904], [5.003, 1.124, 21.803], [9.293, 2.181, 16.644], [0.286, 8.208, 15.806], [8.492, 7.877, 25.378], [8.491, 10.319, 25.436], [6.718, 2.208, 21.198], [8.345, 6.641, 21.726], [4.957, 6.06, 21.816], [10.243, 2.67, 23.427], [2.884, 0.189, 15.016], [8.432, 7.601, 19.77], [10.266, 2.997, 21.244], [7.414, 9.195, 19.255], [4.993, 1.259, 23.906], [3.243, 7.922, 23.422], [1.491, 5.068, 25.432], [4.991, 5.068, 25.433], [1.134, 5.711, 20.048], [1.492, 1.258, 23.908], [8.493, 2.628, 25.382], [1.501, 4.154, 21.482], [5.466, 3.754, 20.956], [8.488, 5.068, 25.435], [6.74, 5.394, 23.619], [1.425, 6.75, 21.81], [6.745, 7.923, 23.421], [1.491, 7.877, 25.376], [6.744, 0.146, 23.619], [1.493, 10.318, 25.434], [0.527, 8.55, 21.577], [10.241, 3.922, 25.011], [0.102, 7.558, 19.852], [10.082, 1.799, 19.585], [10.054, 4.575, 19.928], [8.494, 1.26, 23.91], [10.239, 5.395, 23.621], [6.095, 6.182, 15.598], [10.01, 10.054, 18.207], [7.118, 1.494, 19.401], [4.701, 7.229, 18.964], [1.851, 7.216, 14.265], [9.216, 4.28, 12.546], [9.748, 1.804, 14.156], [1.242, 0.813, 15.877], [5.677, 9.0, 21.379], [8.358, 8.87, 16.055], [4.31, 4.293, 8.794], [6.119, 1.802, 16.702], [1.43, 4.141, 11.961], [3.145, 5.364, 19.791], [4.047, 2.94, 17.67], [8.512, 5.469, 10.288], [9.344, 4.717, 17.482], [3.674, 1.844, 14.43], [4.015, -0.023, 16.734], [1.861, 10.098, 13.331], [3.168, 5.143, 16.98]]}, "run_times": ["melt and quench of 2 cells with the learned potential PET-MAD, 64 runs (165 atoms): 3,746 to 5,618 s each on 4 vCPUs (AMD EPYC).", "r²SCAN relaxation, 124 runs (165 atoms): 135 to 843 s each on 16 vCPUs (AMD EPYC, Intel Xeon).", "HSE06 single point, 4 runs (165 atoms): 507 to 550 s each on 16 vCPUs (AMD EPYC)."]}